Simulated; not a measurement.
{"formula": "Sc3OCl7", "space_group": "P3m1", "property": "relaxed structure and formation energy", "method": {"name": "r²SCAN+rVV10", "program": "dft", "known_error": "On layered crystals in our tests, it missed measured formation enthalpies by 0.08 eV per atom and volumes by 1.9% on average. Its competing phases and elements may have used any of our builds. Put on one zero, their energies agreed within 0.13 meV per atom in nine of ten, but about one magnetic run in fifty ended in another state."}, "notes": ["A learned potential took the relaxation's first steps, and DFT finished it. No distortion of lower symmetry was looked for, except any that an order of spins or orbitals brings, so the crystal may be unstable against one.", "The hull is built from a list of measured and predicted phases of these elements, in the same method. Most of those were relaxed by a learned potential and then loosely by DFT, which in a few left the potential's cell as it was.", "In our tests the cohesive energies of 22 transition metals missed by 0.4 eV per atom on average, and a compound carries its elements' errors in proportion.", "A label such as Cl1 counts that element's sites, in the structure's order.", "The formation energy is relative to hcp Sc (ferromagnetic in r²SCAN+rVV10, unlike the real metal; the moments lower that metal by about 40 meV per Sc atom), O₂ molecules and Cl₂ molecules.", "Our list of phases has no other structure of this formula, so none was compared.", "The gap of a halide in r²SCAN+rVV10 is typically 25 to 35% too narrow, by our tests."], "values": {"formation_energy_eV_per_atom": -2.687, "energy_above_hull_meV_per_atom": 51, "cohesive_energy_eV_per_atom": 4.93, "band_gap_eV": 3.87, "gap_is_direct": false, "least_direct_gap_eV": 3.9, "density_g_per_cm3": 2.61, "volume_Å3_per_atom": 23.04, "magnetic_order": "none", "dimensions_of_bonding": 2, "is_polar": true, "nearest_neighbours_Å": {"Sc–O": 2.01, "Sc–Cl": 2.49}, "neighbours": {"Sc": "1 O at 2.01 Å and 5 Cl (2 at 2.49, 2 at 2.51 and 1 at 2.63 Å) [ScOCl₅ octahedron, angles 83 to 105°]", "O": "3 Sc at 2.01 Å", "Cl1": "3 Sc at 2.63 Å", "Cl2": "2 Sc at 2.51 Å (99° apart)", "Cl3": "2 Sc at 2.49 Å (82° apart)"}, "shortest_distances_of_other_pairs_Å": {"Sc–Sc": 3.27}, "lowest_mixture_of_other_formulas": [{"formula": "ScCl3", "space_group": "R-3", "share_of_atoms": 0.727, "formation_energy_eV_per_atom": -2.51, "structure_is_from": "the Materials Project"}, {"formula": "ScOCl", "space_group": "R-3m", "share_of_atoms": 0.273, "formation_energy_eV_per_atom": -3.345, "structure_is_by_analogy": true}], "energy_above_that_mixture_meV_per_atom": 51}, "structure": {"cell": {"a": 7.085, "c": 5.83}, "sites": [["Sc", "3d", 0.1538, 0.8462, 0], ["O", "1a", 0, 0, 0.1185], ["Cl", "1b", "1/3", "2/3", 0.7524], ["Cl", "3d", 0.4977, 0.5023, 0.2303], ["Cl", "3d", 0.833, 0.167, 0.7399]], "relaxed_in": "r²SCAN+rVV10", "before_relaxation": {"source": "a calculated one from the Alexandria database", "space_group": "P3m1", "cell": {"a": 7.173, "c": 6.52}, "sites": [["Sc", "3d", 0.1535, 0.8465, 0], ["O", "1a", 0, 0, 0.1066], ["Cl", "1b", "1/3", "2/3", 0.7766], ["Cl", "3d", 0.4954, 0.5046, 0.2082], ["Cl", "3d", 0.834, 0.166, 0.7674]]}}, "notes_on_the_results": {"notes": ["Through its 1 O and 5 Cl, Sc shares edges with 4 Sc.", "The strongest bonds, judged by their lengths, form layers, and the shortest contact between those is Cl–Cl at 3.61 Å.", "No moments survive from a start with parallel spins.", "The band gap is indirect, from a point near k = (0.33, 0, 0.29) to Γ. The least direct gap lies at Γ. Here k is in the reciprocal axes of the conventional cell."]}, "run_times": {"relaxation_and_ground_state": ["The learned potential PET-MAD, first guess at the structure, which DFT may not use (11 atoms): 15 s on 4 vCPUs (Intel Xeon).", "r²SCAN+rVV10 single point (11 atoms, 48 k-points, spin-polarised): 32 s on 4 vCPUs (Intel Xeon).", "r²SCAN+rVV10 relaxation (11 atoms, 48 k-points, 6 steps): 21 s on 4 vCPUs (Intel Xeon).", "r²SCAN+rVV10 relaxation (11 atoms, 189 k-points, 2 steps): 11 s on 16 vCPUs (Intel Xeon).", "r²SCAN+rVV10 single point with band energies (11 atoms, 48 k-points, bands at 55 k-points): 7 s on 16 vCPUs (Intel Xeon).", "r²SCAN+rVV10 single point with band energies, 4 runs (11 atoms, 48 k-points): from 12 s (bands at 12 k-points) to 27 s (bands at 38 k-points) on 4 vCPUs (Intel Xeon), summing to 77 s.", "Together these used 14 vCPU-minutes."]}}